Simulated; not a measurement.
{"formula": "Cs3RbTl2Br6", "space_group": "C2/m", "property": "Bader charges", "method": {"name": "r²SCAN+rVV10, with Bader's analysis of the density", "program": "our DFT code", "known_error": "In our tests on over 100 crystals, our DFT code's and VASP's mean charges of an element differed by 0.01 e in the median, and by about 0.3 e at most, in perchlorates, where our DFT code's match a calculation with all the electrons."}, "notes": ["A Bader charge is not an oxidation state: in a salt it's usually smaller, and in an alloy it also counts how the atoms share the space.", "Our own script averages the atoms' charges, and gives any maximum of the density on a bond between two like atoms of a non-metal or metalloid to those atoms.", "The values leave out spin–orbit coupling.", "The remaining notes are on the crystal's structure and ground state.", "Without spin–orbit coupling, the gap in r²SCAN+rVV10 of a halide of Tl or Pb is typically about 10% too narrow.", "With spin–orbit coupling a gap in r²SCAN+rVV10 is usually too narrow, so it needn't be nearer the real one than the gap without."], "structure": {"cell": {"a": 8.493, "b": 14.714, "c": 8.515, "beta": 109.43}, "sites": [["Cs", "2a", 0, 0, 0], ["Cs", "4g", 0, 0.3339, 0], ["Rb", "2d", 0, 0.5, 0.5], ["Tl", "4h", 0, 0.1669, 0.5], ["Br", "4i", 0.238, 0, 0.7278], ["Br", "8j", 0.2452, 0.3311, 0.7286]], "relaxed_in": "r²SCAN+rVV10", "starting_structure": "a calculated one from the Alexandria database"}, "values": {"mean_charges_e": {"Cs": 0.83, "Rb": 0.84, "Tl": 0.68, "Br": -0.78}, "mean_basin_volumes_Å3": {"Cs": 40.2, "Rb": 29.4, "Tl": 34.6, "Br": 45.3}}, "ground_state": {"method": "r²SCAN+rVV10", "program": "our DFT code", "energy_above_hull_meV_per_atom": 40, "magnetic_order": "none"}, "notes_on_the_results": {"notes": ["The basins leave out 2% of the cell, where the density is under 0.001 electrons per bohr³."]}, "run_times": {"this_property": ["Our DFT code, r²SCAN+rVV10 single point with Bader charges (12 atoms, 100 k-points): 19 s on 16 vCPUs (Intel Xeon)."]}}